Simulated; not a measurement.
{"formula": "Cu3VS4", "space_group": "P-43m", "property": "the optical frequencies, with the atoms that move in each", "method": {"name": "lattice dynamics at Γ, starting from the crystal as relaxed in HSEsol", "program": "our DFT code", "run_in": "HSEsol", "as_run": ["Our DFT code calculated the vibrations at Γ by perturbation theory in HSEsol, for the relaxed crystal. The force constants come from a coarser k-mesh than usual, and are corrected by the change that r²SCAN shows between the two."], "in_general": "The harmonic frequencies at the zone centre of the primitive cell are calculated in the ground state's own method and magnetic order, for a metal or an insulator. They leave out the longitudinal shift, anharmonicity and the rest of the zone, so they can't show that a crystal is stable. Against 15 or more crystals' measurements, r²SCAN's and HSE06's highest frequency was typically 2 or 3% off, more if soft. Our DFT code gives the force constants, or VASP the forces on displaced atoms, from which our own scripts take them. The scripts impose the crystal's symmetry and the acoustic sum rule, and find the modes."}, "notes": ["Our DFT code calculated the vibrations at Γ by perturbation theory in HSEsol, for the relaxed crystal. The force constants come from a coarser k-mesh than usual, and are corrected by the change that r²SCAN shows between the two."], "structure": {"cell": {"a": 5.372}, "sites": [["Cu", "3c", 0, 0.5, 0.5], ["V", "1b", 0.5, 0.5, 0.5], ["S", "4e", 0.2666, 0.2666, 0.2666]], "relaxed_in": "HSEsol", "starting_structure": "a measured one from the Crystallography Open Database"}, "values": {"lowest_optical_vibration_at_Γ_in_cm⁻¹": 91, "highest_vibration_at_Γ_without_the_longitudinal_shift_in_cm⁻¹": 473}, "notes_on_the_results": {"notes": ["Optical vibrations at Γ in cm⁻¹, each with the element that has the largest share of its kinetic energy: 91 (×3, 83% Cu), 161 (×3, 92% Cu), 214 (×3, 41% Cu), 277 (×3, 83% S), 304 (×3, 84% S), 318 (×2, 100% S), 417 (100% S), 473 (×3, 51% V). In a polar crystal these are the transverse frequencies.", "Each element's frequency in cm⁻¹, if one of its atoms moved in every primitive cell, all in step, with the other atoms held, as a root mean square over sites and directions: Cu 162, V 362 and S 312. The root mean square of all the frequencies at Γ, with the three acoustic ones as zero, is 273 cm⁻¹."]}, "run_times": {"this_calculation": ["Our DFT code, HSEsol DFPT Γ-point phonons with their ground state (8 atoms, 54 k-points): 3.1 min on 16 vCPUs (AMD EPYC).", "Our DFT code, r²SCAN DFPT Γ-point phonons with their ground state (8 atoms, 54 k-points): 94 s on 4 vCPUs (Intel Xeon).", "Our DFT code, r²SCAN DFPT Γ-point phonons with their ground state (8 atoms, 5×5×5 k-mesh): 48 s on 16 vCPUs (Intel Xeon).", "Together these used 68 vCPU-minutes."]}}